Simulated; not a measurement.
{"formula": "BiO(NO3)", "space_group": "Pcca", "property": "point defect", "of": {"defect": "interstitial Li"}, "method": {"name": "HSE06 supercell at one k-point, with the atoms held where r²SCAN+rVV10 left them after a search in PBEsol, and corrected for its size", "program": "VASP 6.6.1, with our DFT code for the band gap and the permittivities, and pydefect 0.10.1 for the correction"}, "notes": ["Charges from +1 to −1 were calculated, in a supercell of 96 atoms whose images lie 11.3 Å apart. There, at one mean-value k-point, away from Γ, VASP relaxed eight defect structures with PBEsol, and then, with r²SCAN+rVV10, the best at each charge that the defect held. A relaxation stops, often at its first step in the second functional, once it is predicted to gain under 4 meV more in the first or 8 meV in the second, and that gain is counted. One that runs out of steps may have up to 50 meV left. The size correction (after Kumagai and Oba) uses a static permittivity of 11 to 44 by axis.", "Only its likeliest places were calculated, so a lower one may have been missed. Only the nearest neighbours are listed, so longer bonds may be left out.", "In such a compound of Bi, HSE06's gap may be too wide as well as too narrow, and the levels' depths err with it.", "The remaining notes are on the crystal's structure and ground state.", "Without spin–orbit coupling, a wide gap in r²SCAN+rVV10 of an oxide of Bi is typically within about 10% of the measured edge of absorption.", "With spin–orbit coupling a gap in r²SCAN+rVV10 is usually too narrow, so it needn't be nearer the real one than the gap without."], "values": {"host_band_gap_eV": 4.09, "stable_charges": [1, 0], "transition_levels": [{"charges": "+1/0", "above_valence_band_eV": 3.39, "below_conduction_band_eV": 0.71}]}, "structure": {"cell": {"a": 5.63, "b": 9.223, "c": 5.646}, "sites": [["Bi", "4c", 0, 0.1321, 0.25], ["N", "4c", 0, 0.6366, 0.25], ["O", "4c", 0, 0.5067, 0.25], ["O", "4d", 0.25, 0, 0.0141], ["O", "8f", 0.1351, 0.2896, 0.8878]], "relaxed_in": "r²SCAN+rVV10", "starting_structure": "a guess, made by putting other elements into another crystal's structure, and relaxing or resizing it with learned potentials"}, "ground_state": {"method": "r²SCAN+rVV10", "program": "our DFT code", "energy_above_hull_meV_per_atom": 0, "magnetic_order": "none"}, "notes_on_the_results": {"notes": ["VASP then ran HSE06 on two of the defect's structures and on the perfect cell, with the atoms held. Those are the states that were stable in r²SCAN or might become so, and the hybrid hasn't tested any other charge. The valence-band top is the perfect cell's highest level, moved by r²SCAN's step from its k-point to the true top, and the gap of 4.1 eV is HSE06's by our DFT code. These values leave out spin–orbit coupling, which narrows the ground state's gap by 0.60 eV.", "As the Fermi level rises through the gap, the defect's charge goes from +1 to 0. (+1/0) lies 3.39 eV above the valence-band top and 0.71 eV below the conduction-band bottom. No negative state was found to be stable in the gap.", "Counting from the valence-band top, the study from r²SCAN+rVV10's energies, in the same gap, has (+1/0) at 3.28 eV.", "At a charge of +1, it has 6 O at 2.00 to 2.04 Å and 2 N at 2.34 Å. At a charge of 0, with one unpaired electron and 72% of the atoms' spin on one N and one O, it has 6 O at 1.88 to 2.08 Å."], "on_the_method": {"known_error": "This sort of defect wasn't checked systematically, but donors' levels deeper than 0.1 eV were 0.3 eV from measured ones on average, and anion vacancies' 0.5 eV."}}, "run_times": {"this_property": ["Our DFT code, r²SCAN single point (24 atoms, 36 k-points): 14 s on 4 vCPUs (AMD EPYC).", "Our DFT code, r²SCAN single point (24 atoms, 150 k-points): 9 s on 16 vCPUs (AMD EPYC).", "Our DFT code, r²SCAN single point with band energies, 3 runs (24 atoms, 36 k-points): from 8 s (bands at 50 k-points) to 10 s (bands at 44 k-points) on 16 vCPUs (AMD EPYC), summing to 28 s.", "Our DFT code, HSE06 single point with band energies, 2 runs (24 atoms, 18 k-points): 50 s (bands at 1 k-point) and 61 s (bands at 3 k-points) on 16 vCPUs (Intel Xeon).", "Our DFT code, r²SCAN single point with band energies (24 atoms, 64 k-points, bands at 4 k-points): 25 s on 4 vCPUs (Intel Xeon).", "Our DFT code, r²SCAN DFPT Γ-point phonons, permittivity and Born charges with their ground state (24 atoms, 36 k-points, further k-points of its own for the field's response): 1.8 min on 16 vCPUs (Intel Xeon).", "Our DFT code, r²SCAN DFPT Γ-point phonons with their ground state (24 atoms, 120 k-points): 2.4 min on 16 vCPUs (Intel Xeon).", "pydefect, finite-size charge corrections, 10 runs: 2 to 4 s each on 4 vCPUs, summing to 27 s.", "Its runs, timed or not, include those on the perfect crystal, and the semilocal search for the defect's structures."]}}